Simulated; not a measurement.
{"step": "Ni(CH2CHCH2)(Cp)* → Ni(Cp)* + CH2CHCH2*", "covered_by": "I*, 6 in the cell, or 5.2 a nm²", "abbreviations": {"Cp": "cyclopentadienyl, C5H5"}, "face": "NiSi₂(111)", "about": "Part of a network of reactions for the thermal atomic layer deposition of NiSi2 on itself. The slab was cut from the crystal at rev-vdW-DF2's lattice (a = 5.437 Å), and is 10.9 Å thick, with its lowest 50% of atoms held and Si outermost. In rev-vdW-DF2 it had the lowest surface energy of 18 endings of 9 low-index faces that aren't polar, each in its smallest cell, at chemical potentials midway between those of the film's equilibria with its two neighbouring solids. In rev-vdW-DF2's tests of this slab with Cl, CO and an adatom, a finer k-mesh than the energies' moved an energy of adsorption by up to 0.02 eV (2.5%), a wider cell (where the site was the same) by 0.009 eV (1.1%), and more held layers by 0.01 eV (1.2%), where the percentages are of those energies' mean size.", "method": "Plane-wave PAW DFT in our DFT code. rev-vdW-DF2 made the structures and vibrations, from starts that learned potentials proposed, and r²SCAN+rVV10, optB88-vdW and RPBE are single points on those structures. optB88-vdW is close kin to rev-vdW-DF2, so their agreement shows little. RPBE has no dispersion, so it binds large fragments too weakly, to the slab and to each other. A star marks what is adsorbed. Energies are electronic, with no zero-point energy unless they say so. PET-MAD ran with D3 dispersion. The slab is Ni36Si72, with its lowest 54 atoms held, in a cell of 1.15 nm² by 30 Å, with a dipole correction. Its k-mesh is 2×2 shifted for structures and 3×3 shifted for energies, which are extrapolated from a Gaussian smearing of 0.2 eV. Each energy had a search for lower electronic states. rev-vdW-DF2's also tested for a magnet, and the other methods have spin only where it found one. In a bond or a structure the slab's atoms are marked (s) and the layer's (l), and z is from the slab's highest atom under the layer alone. Atoms count as bonded within 1.22 times the sum of their covalent radii plus 0.1 Å, and hollows of different stacking aren't told apart. Wavenumbers are with the slab held still, so by the reduced mass the stretch of a bond to one of its atoms is too low, by up to about half where that atom is much the lighter. The layer is held still too, so the stretch of a heavy atom's bond to one of its light atoms can be several times too low. The layer's copies are spectators, and whatever the equation names is added to them. Every structure has that same count, which stay whole on the slab but are arranged anew, and its energy is taken against the layer alone, as its own search arranged it, which needn't be the lowest way. What is added can squeeze the spectators into the rest of a small cell, which can cost more than on a wide face at this coverage. Only a metal atom that is added, bare or in a complex, may bond to spectators, and not if one of its ligands is their like. Any other bond to one counts as another species, and so as another step. Whether such a layer would form, or last at a process's temperature, isn't tested here. Each reactant and product is at its lowest found, in a cell of its own with the whole layer. But Ni(CH2CHCH2)(Cp)* was sought by landing the free molecule, so a lower form may lie behind a barrier. A path may pass through such a form, and the values still count from the given one.", "the_layer_alone_in_rev-vdW-DF2": {"copies_by_their_bonds": {"I to 1 Si": 6}}, "search": "The learned potential PET-MAD began 32 scans, tried tops in 128 further arrangements of the spectators, and refined the lowest. DFT tried 2 of its lowest paths, and a lower one may exist. Moves between sites, of the spectators too, are taken to be faster than the step.", "known_errors": ["Against 15 barriers of small molecules on Ru, Rh, Ir and NiAl, derived from measurements (three are those of functionals that match molecular beams, one of them RPBE), the mean absolute error was 0.41 eV (46% of the mean size) in rev-vdW-DF2, 0.50 (55%) in r²SCAN+rVV10, 0.35 (39%) in optB88-vdW and 0.16 (18%) in RPBE. On average rev-vdW-DF2 put the 7 from the gas 0.56 eV (77%) too low, the 5 splittings on the surface 0.29 eV (31%) too low and the 3 recombinations 0.28 eV (22%) too high. In rev-vdW-DF2, 29 differences between them of over 0.2 eV (0.87 on average) were 58% off, and 86% had the right sign. So rev-vdW-DF2 missed our pass mark (0.2 eV and 25%, with differences under 50% off and 85% right in sign). RPBE met it. Trends between faces are barely tested. No measured case had a halogen, a precursor or a large ligand, or was on Mo or a silicide.", "In all 26 whole reactions that were checked against tabulated enthalpies (of metal halides, carbonyls and RuO₄), all four methods put the way from the gaseous precursor to the film too far uphill, by a mean 1.6 to 1.9 eV a molecule (47% to 57% of the mean size). Their spread doesn't show this error, and how it's shared among the steps is unknown.", "That check is of clean faces. Among spectators only two values were checked, water's binding among O on Ru and CO's barrier to burning among O on Rh (with 0.44 of a layer, against the measured 0.5), and the mean absolute error was 0.18 eV (20% of the mean size) in rev-vdW-DF2, 0.33 (37%) in r²SCAN+rVV10, 0.18 (21%) in optB88-vdW and 0.27 (30%) in RPBE. These are too few for a pass.", "A lower arrangement may exist. A fragment that is no step's reactant has seldom had such a start.", "Of 161 random states and tops on covered faces, a search twice as long from another seed found one lower by over 0.1 eV for 29 (18%), by 1.12 eV at most, and only a higher one for 25. It found one for 1 of the 2 that had none.", "In 14 random cases with no spin in the narrower cells, VASP's r²SCAN+rVV10 gave the saddles' heights over their two ends within 0.008 eV of this program's on average (1.0% of their mean size), and 0.04 eV at worst."], "outcome": "The top is a saddle that was converged on DFT's forces, with a negative curvature along its mode. DFT relaxations from its two sides gave the structures before and after it. Those could stop at 0.05 eV/Å, so either may be a shelf and no true minimum.", "top_above_the_reactants_eV": {"covered": {"rev-vdW-DF2": 0.68, "r²SCAN+rVV10": 0.45, "optB88-vdW": 0.66, "RPBE": 0.71, "range": "0.26 eV, 42% of their mean size (0.23 eV without RPBE)"}, "clean": {"rev-vdW-DF2": 0.31, "r²SCAN+rVV10": 0.43, "optB88-vdW": 0.25, "RPBE": 0.27}}, "top_above_the_free_molecule_eV": {"covered": {"rev-vdW-DF2": -0.33, "r²SCAN+rVV10": -0.69, "optB88-vdW": -0.53, "RPBE": 1.11, "range": "1.80 eV, 271% of their mean size (0.36 eV without RPBE)", "signs": "differ, but only by RPBE's"}, "clean": {"rev-vdW-DF2": -1.41, "r²SCAN+rVV10": -1.51, "optB88-vdW": -1.59, "RPBE": -0.18}}, "rise_of_the_top_from_the_clean_face_eV": {"rev-vdW-DF2": 1.08, "r²SCAN+rVV10": 0.81, "optB88-vdW": 1.06, "RPBE": 1.29, "range": "0.48 eV, 45% of their mean size (0.27 eV without RPBE)", "signs": "agree"}, "rates": {"about": "By transition-state theory, at kT/h over the highest in free energy of the top and the two sides, with no tunnelling, diffusion or count of equivalent paths. Where two fragments meet, a constant is per site, and is to be multiplied by both coverages. The adsorbate's atoms vibrate harmonically on a rigid slab, with imaginary modes and those under 50 cm⁻¹ raised to that, which understates the entropy of what is loosely bound. They leave out the layer's own vibrations and the entropy of its arrangements. The products apart have no energy here, so no rise to them is counted.", "°C": [200, 300, 400], "forward": {"rev-vdW-DF2_zero_point_change_to_the_top_eV": -0.08, "rev-vdW-DF2_prefactor_over_the_top_at_300_°C_per_s": "1.5e+13", "log10_rate_constant_per_s": {"rev-vdW-DF2": [6.7, 7.9, 8.7], "r²SCAN+rVV10": [9.2, 10.0, 10.5], "optB88-vdW": [7.0, 8.1, 8.9], "RPBE": [6.4, 7.7, 8.5], "range": [2.8, 2.3, 2.0], "range_without_RPBE": [2.5, 2.1, 1.8]}}, "from_the_gas": {"about": "Of an ideal gas that is trapped at every collision, and then either leaves or takes this step, on 15 sites a nm². It assumes a free way to where the path begins, which may be a ready hole in the layer, so the real chance may be orders of magnitude lower.", "collisions_per_site_and_s_at_10_Pa": [6300.0, 5700.0, 5300.0], "log10_chance_per_collision_if_the_way_in_is_free": {"rev-vdW-DF2": [-1.8, -2.2, -2.6], "r²SCAN+rVV10": [0.0, 0.0, -0.2], "optB88-vdW": [-0.2, -0.6, -1.1], "RPBE": [-17.1, -14.9, -13.3], "range": [17.1, 14.9, 13.1], "range_without_RPBE": [1.8, 2.2, 2.4]}}}, "in_rev-vdW-DF2": {"apart": {"Ni(CH2CHCH2)(Cp)*": "C to 1 Si; Ni to a spectator's I"}, "along_the_path": {"before": {"eV_against_the_top_on_the_structures_mesh": -0.59, "parting_Ni1–C7_Å": 2.18, "bonded": "C to 1 Si (×2); Ni to a spectator's I"}, "top": {"eV_against_the_top_on_the_structures_mesh": 0.0, "parting_Ni1–C7_Å": 2.4, "bonded": "C to 1 Si (×2); Ni to a spectator's I"}, "after": {"eV_against_the_top_on_the_structures_mesh": -0.65, "parting_Ni1–C7_Å": 3.73, "bonded": "C to 1 Si (×2); Ni to a spectator's I (×2)"}}, "at_the_top": {"bonds_to_the_slab_Å": {"C2–Si(s)": [2.01], "C7–Si(s)": [2.15]}, "own_bonds_Å": {"C2–C5": 1.44, "C5–C7": 1.42, "Ni1–C10": 2.14, "Ni1–C12": 2.14, "C10–C12": 1.43, "Ni1–C14": 2.14, "C12–C14": 1.43, "Ni1–C16": 2.13, "C14–C16": 1.43, "Ni1–C18": 2.14, "C10–C18": 1.43, "C16–C18": 1.43}, "bader_charge_e": -0.3, "bader_charges_e": {"Ni1": 0.6, "C2": -0.51, "C5": -0.03, "C7": -0.42, "C10": -0.11, "C12": -0.1, "C14": -0.1, "C16": -0.1, "C18": -0.1}, "work_function_eV": {"the_layer_alone": 5.11, "with_it": 4.45}, "moment_of_the_cell_μB": 1.53, "wavenumbers_cm-1": "85i 37 49 56 85 111 119 136 216 241 250 257 323 330 399 434 558 567 734 772 777 783 795 809 813 869 875 880 904 967 992 995 1009 1024 1034 1036 1108 1182 1194 1245 1312 1316 1339 1384 1404 1410 1424 2798 2939 3005 3012 3025 3124 3131 3139 3144 3154", "to_the_nearest_spectators_Å": ["Ni1–I(l) 2.56", "H9–I(l) 2.96", "H4–I(l) 3.04"], "structure_Å": "Ni1 0.00 0.00 3.89; C2 0.07 2.76 1.89; H3 -0.90 2.29 2.10; H4 0.14 3.76 2.35; C5 1.23 1.95 2.15; H6 2.16 2.48 2.39; C7 1.36 0.54 1.99; H8 0.46 -0.11 1.99; H9 2.27 0.09 2.42; C10 1.42 -0.82 5.27; H11 2.21 -1.52 4.98; C12 1.53 0.61 5.26; H13 2.41 1.18 4.97; C14 0.28 1.15 5.67; H15 0.03 2.21 5.75; C16 -0.61 0.06 5.94; H17 -1.65 0.14 6.25; C18 0.10 -1.16 5.69; H19 -0.30 -2.16 5.79; Si(s) -0.12 3.19 -0.06; Si(s) 1.74 0.01 -0.05; I(l) -2.28 -0.02 2.73; I(l) 5.23 0.05 2.52; I(l) 2.02 6.15 2.48"}}, "notes": ["Ni(CH2CHCH2)(Cp)* is bound differently on the clean face (Ni to 1 Si; C to 1 Si), so the two faces' values are of unlike states.", "The two faces' tops are bound in unlike ways, so their difference includes a change of path.", "In RPBE the reactant lies above the free molecule at this structure, so barriers and rates from that state mean little there."], "doubts": ["The barrier to getting through the layer from the gas has no estimate here, and may be what limits this step."], "run_times": ["a search for a fragment's layers with the learned potential PET-MAD (119 atoms): 1,634 s on 16 vCPUs (AMD EPYC).", "anneals by molecular dynamics, and relaxations with a learned potential, and not DFT (114 atoms): 97 s on one shared H100.", "relaxations with a learned potential, and not DFT (114 atoms): 1 s on one shared H100.", "rev-vdW-DF2 relaxation of a slab in our DFT code, 4 runs (114 atoms): 87 to 103 s each on 16 vCPUs (AMD EPYC).", "rev-vdW-DF2 single point on a slab in our DFT code, with a search for lower electronic states, 3 runs (114 atoms): 47 to 490 s each on 16 vCPUs (AMD EPYC).", "a search for a fragment's poses with the learned potential PET-MAD (127 atoms): 819 s on 16 vCPUs (AMD EPYC).", "a search for a step's saddles with the learned potential PET-MAD, 2 runs (127 to 133 atoms): 3,008 to 4,687 s each on 16 vCPUs (AMD EPYC).", "a search for a fragment's poses among spectators with the learned potential PET-MAD (133 atoms): 1,433 s on 16 vCPUs (AMD EPYC).", "rev-vdW-DF2 search for a saddle and its ends in our DFT code, with the learned potential PET-MAD choosing the steps (133 atoms): 2,362 s on 16 vCPUs (AMD EPYC).", "r²SCAN+rVV10 single point on a slab in our DFT code, with a search for lower electronic states (114 atoms): 243 s on 16 vCPUs (AMD EPYC).", "optB88-vdW single point on a slab in our DFT code, with a search for lower electronic states (114 atoms): 95 s on 16 vCPUs (AMD EPYC).", "RPBE single point on a slab in our DFT code, with a search for lower electronic states (114 atoms): 74 s on 16 vCPUs (AMD EPYC).", "rev-vdW-DF2 single point on a slab in our DFT code, with a search for lower electronic states (133 atoms): 401 s on 32 vCPUs (Intel Xeon).", "r²SCAN+rVV10 single point on a slab in our DFT code, with a search for lower electronic states (133 atoms): 369 s on 32 vCPUs (Intel Xeon).", "optB88-vdW single point on a slab in our DFT code, with a search for lower electronic states (133 atoms): 482 s on 32 vCPUs (Intel Xeon).", "RPBE single point on a slab in our DFT code, with a search for lower electronic states (133 atoms): 279 s on 32 vCPUs (Intel Xeon).", "rev-vdW-DF2 force constants of an adsorbate by finite differences in our DFT code, 4 runs (133 atoms): 759 to 2,088 s each on 16 vCPUs (AMD EPYC, Intel Xeon)."]}